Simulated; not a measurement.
{"formula": "AuSc6O12", "space_group": "R-3", "property": "electric field gradients and quadrupole couplings", "method": {"name": "r²SCAN", "program": "dft", "known_error": "These runs use the DFT code's usual PAW data, as the ground state did."}, "notes": ["The gradients are for atoms at rest. Vzz is the tensor's principal value of largest size. A coupling is the size of eQVzz/h, for the isotope's tabulated quadrupole moment Q (Stone, IAEA, INDC(NDS)-0833, 2021). A site's number counts its element's sites in the structure's order.", "Spin–orbit coupling is left out, which can move the gradients at and beside Au. In our tests it moved some heavy elements' by next to nothing, and Bi's in Bi₂Se₃ by over half.", "The gradients are those of the magnetic state, whose order, uneven filling of the orbitals or slight distortion can give a site a gradient or an asymmetry that the structure's symmetry forbids. Where it makes a site's atoms differ, the largest is given. An NQR line leaves out the hyperfine field of that order, which would split it.", "The remaining notes are on the crystal's structure and ground state.", "Without a U, r²SCAN can turn an insulating oxide or halide with moments into a metal.", "r²SCAN can give a metal moments that are too large, or that the real one lacks, and can choose the wrong order."], "caution": "Some of these results are doubtful; see the notes after them.", "values": {"sites": {"Au": {"Vzz_1e21_V_per_m2": 5.66, "asymmetry": 0.0, "Vzz_axis": "along c", "isotope": "197Au", "quadrupole_coupling_size_MHz": 74.8, "highest_NQR_line_MHz": 37.4}, "Sc": {"Vzz_1e21_V_per_m2": -3.29, "asymmetry": 0.42, "isotope": "45Sc", "quadrupole_coupling_size_MHz": 17.5, "highest_NQR_line_MHz": 3.68}, "O1": {"Vzz_1e21_V_per_m2": -1.6, "asymmetry": 0.94, "isotope": "17O", "quadrupole_coupling_size_MHz": 0.989, "highest_NQR_line_MHz": 0.264}, "O2": {"Vzz_1e21_V_per_m2": 13.9, "asymmetry": 0.12, "isotope": "17O", "quadrupole_coupling_size_MHz": 8.59, "highest_NQR_line_MHz": 2.57}}}, "structure": {"cell": {"a": 9.257, "c": 8.688}, "sites": [["Au", "3a", 0, 0, 0], ["Sc", "18f", 0.0434, 0.2557, 0.6466], ["O", "18f", 0.0317, 0.2176, 0.3966], ["O", "18f", 0.0406, 0.2046, 0.8884]], "relaxed_in": "r²SCAN", "starting_structure": "a calculated one from the Alexandria database"}, "ground_state": {"method": "r²SCAN", "program": "dft", "energy_above_hull_meV_per_atom": 91, "magnetic_order": "ferromagnetic"}, "notes_on_the_results": {"notes": ["By Löwdin's projections in the DFT code, Au's d orbitals hold 8.53 electrons, and dxy + dx²−y² − (dxz + dyz)/2 − dz² is −0.17, with z along the axis of Vzz. These counts move charge from anions to cations, so they compare only between sites with like neighbours, and to about 0.03 electron. A positive imbalance makes Vzz more positive, but uneven p orbitals, which aren't counted, often outweigh it.", "The gradient at Au is less sure than the known error says. Those of linear gold(I) were 11 to 38% too small, and those of square-planar gold(III) up to 1.9 mm/s off, most of all where the measured one is near zero.", "At Sc, O1 and O2, a coarser mesh of k-points may change the gradient by up to a quarter, or by 0.04 × 10²¹ V/m² where it is small.", "Where the asymmetry is near 1, Vzz's sign and axis say little.", "The remaining notes are on the crystal's structure and ground state.", "The ground state's Fermi level lies about 0.2 eV below a gap of about 2.2 eV, with 1 hole between them for every 19 atoms."]}, "run_times": {"this_property": ["r²SCAN single point with electric field gradients (19 atoms, 1,024 k-points, spin-polarised): 62 s on 16 vCPUs (Intel Xeon).", "r²SCAN single point with electric field gradients on a coarser k-mesh as a check (19 atoms, 8×8×8 k-mesh, spin-polarised): 37 s on 16 vCPUs (Intel Xeon).", "r²SCAN single point (19 atoms, 8×8×8 k-mesh, spin-polarised): 49 s on 16 vCPUs (AMD EPYC).", "Together these used 39 vCPU-minutes."]}}